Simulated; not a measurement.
{"formula": "TlGeIBr2", "space_group": "Cm", "property": "relaxed structure and formation energy", "method": {"name": "r²SCAN+rVV10", "program": "our DFT code"}, "notes": ["The values with spin–orbit coupling rest on a further run, with no atom moved. All the others leave it out. In our tests on six compounds, our DFT code and VASP differed by 0.01 eV per atom on average in the coupling's effect on the formation energy.", "The hull is built from a list of measured and predicted phases of these elements, in the same method. Most of those were relaxed by a learned potential and then loosely by DFT, which in a few left the potential's cell as it was.", "Without spin–orbit coupling, which lowers free atoms of Tl, Pb, Bi and Po, the cohesive energy is too high.", "Our list of phases has no other structure of this formula, so none was compared.", "Its two gaps alone don't show whether spin–orbit coupling has inverted the bands.", "Without spin–orbit coupling, the gap in r²SCAN+rVV10 of a halide of Tl or Pb is typically about 10% too narrow."], "caution": "Some of these results are doubtful; see the notes after them.", "structure": {"cell": {"a": 7.905, "b": 7.651, "c": 5.966, "beta": 86.39}, "sites": [["Tl", "2a", 0, 0, 0], ["Ge", "2a", 0.4921, 0, 0.3863], ["I", "2a", 0.4623, 0, 0.8521], ["Br", "4b", 0.2094, 0.2547, 0.346]], "relaxed_in": "r²SCAN+rVV10", "before_relaxation": {"source": "a calculated one, made by putting other elements into a structure from the Materials Project or the Crystallography Open Database and relaxing it with the learned potential PET-OMat", "space_group": "Cm", "cell": {"a": 8.394, "b": 7.922, "c": 6.233, "beta": 90.01}, "sites": [["Tl", "2a", 0, 0, 0], ["Ge", "2a", 0.4502, 0, 0.3311], ["I", "2a", 0.4047, 0, 0.882], ["Br", "4b", 0.1532, 0.2601, 0.348]]}}, "values": {"formation_energy_eV_per_atom": -0.61, "energy_above_hull_meV_per_atom": 50, "cohesive_energy_eV_per_atom": 2.78, "band_gap_eV": 0.8, "gap_is_direct": true, "least_direct_gap_eV": 0.8, "density_g_per_cm3": 5.2, "volume_Å3_per_atom": 36.01, "magnetic_order": "none", "formation_energy_with_spin_orbit_eV_per_atom": -0.568, "band_gap_with_spin_orbit_eV": 0.73, "least_direct_gap_with_spin_orbit_eV": 0.75, "dimensions_of_bonding": 3, "is_polar": true, "nearest_neighbours_Å": {"Ge–Br": 2.55, "Ge–I": 2.77, "Tl–Br": 3.35}, "neighbours": {"Tl": "4 Br (2 at 3.35 and 2 at 3.53 Å) and 1 I at 3.71 Å [2 more I at 3.94 Å]", "Ge": "4 Br (2 at 2.55 and 2 at 2.99 Å) and 2 I at 2.77 and 3.21 Å", "I": "2 Ge at 2.77 and 3.21 Å (171° apart) and 1 Tl at 3.71 Å", "Br": "2 Ge at 2.55 and 2.99 Å (168° apart) and 2 Tl at 3.35 and 3.53 Å"}, "lowest_mixture_of_other_formulas": [{"formula": "TlGeBr3", "space_group": "P2_12_12_1", "share_of_atoms": 0.667, "formation_energy_eV_per_atom": -0.75, "structure_is_by_analogy": true}, {"formula": "Tl4GeI6", "space_group": "P4/mnc", "share_of_atoms": 0.183, "formation_energy_eV_per_atom": -0.622, "structure_is_from": "the Materials Project"}, {"formula": "GeI2", "space_group": "R-3m", "share_of_atoms": 0.15, "formation_energy_eV_per_atom": -0.307, "structure_is_from": "the Materials Project"}], "energy_above_that_mixture_meV_per_atom": 50}, "notes_on_the_results": {"notes": ["DFT reaches this structure both by itself and after a learned potential has taken the relaxation's first steps. No distortion of lower symmetry was looked for, except any that an order of spins or orbitals brings, so the crystal may be unstable against one.", "The crystal's relaxation moved far from the starting structure.", "Through its 1 I and 4 Br, Tl shares a face with 1 Ge, edges with 3 Ge, and corners with 4 Tl (Tl–Br–Tl 106°) and 1 Ge. Through its 2 I and 4 Br, Ge shares a face with 1 Tl, edges with 3 Tl, and corners with 1 Tl and 6 Ge (Ge–Br/I–Ge 168 to 171°).", "The crystal's strongest bonds, judged by their lengths, formed layers before its relaxation, and now form a three-dimensional network. A bond that joins them, Ge–I, has shortened from 3.46 to 2.77 Å.", "The formation energy is relative to hcp Tl, diamond Ge, solid I₂ and solid Br₂.", "No moments survive from a start with parallel spins.", "The band gap is direct, at the zone-boundary point k = (1, 0, 0.5). Here k is in the reciprocal axes of the conventional cell."], "on_the_method": {"known_error": "On compounds with a large volume per atom in our tests, it missed measured formation enthalpies by 0.06 eV per atom and volumes by 1.7% on average. Its competing phases and elements may have used any of our builds. Put on one zero, their energies agreed within 0.13 meV per atom in nine of ten, but about one magnetic run in fifty ended in another state."}}, "run_times": {"relaxation_and_ground_state": ["The learned potential PET-MAD, first guess at the structure, which DFT may not use (5 atoms): 12 s on 4 vCPUs (AMD EPYC).", "Our DFT code, r²SCAN+rVV10 single point, 3 runs (5 atoms): from 7 s (45 k-points, spin-polarised) to 10 s (32 k-points) on 4 vCPUs, summing to 24 s.", "Our DFT code, r²SCAN+rVV10 relaxation, 4 runs (5 atoms): from 10 s (32 k-points, 7 steps) to 44 s (48 k-points, 12 steps) on 4 vCPUs, summing to 94 s.", "Our DFT code, r²SCAN+rVV10 relaxation (5 atoms, 240 k-points, 7 steps): 22 s on 16 vCPUs (Intel Xeon).", "Our DFT code, r²SCAN+rVV10 single point with band energies, 4 runs (5 atoms, 48 k-points): from 11 s (bands at 11 k-points) to 26 s (bands at 106 k-points) on 4 vCPUs (Intel Xeon), summing to 64 s.", "Our DFT code, r²SCAN+rVV10+SOC single point with band energies (5 atoms, 32 k-points, bands at 11 k-points): 25 s on 4 vCPUs (Intel Xeon).", "Our DFT code, r²SCAN+rVV10+SOC single point with band energies (5 atoms, 32 k-points, with a search for the band edges over many further k-points): 9 s on 16 vCPUs (Intel Xeon).", "Together these used 23 vCPU-minutes."]}}